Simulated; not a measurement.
{"formula": "SiAs2", "space_group": "Pa-3", "property": "electric field gradients and quadrupole couplings", "method": {"name": "r²SCAN", "program": "dft", "known_error": "In our tests on 74 crystals, 83 quadrupole couplings of various elements lay typically 10% from the measured ones, and within 25% four times in five, though small ones can be far off."}, "notes": ["The gradients are for atoms at rest. Vzz is the tensor's principal value of largest size. A coupling is the size of eQVzz/h, for the isotope's tabulated quadrupole moment Q (Stone, IAEA, INDC(NDS)-0833, 2021).", "The remaining notes are on the crystal's structure and ground state.", "A real form can lie above another if it is made at high pressure or temperature. DFT can also misrank two forms, as r²SCAN puts rutile above anatase, and hcp Co above bcc."], "caution": "Some of these results are doubtful; see the notes after them.", "values": {"sites": {"Si": {"Vzz_1e21_V_per_m2": -0.1, "asymmetry": 0.0}, "As": {"Vzz_1e21_V_per_m2": 11.9, "asymmetry": 0.0, "Vzz_axis": "along ⟨111⟩ (towards a neighbouring As)", "isotope": "75As", "quadrupole_coupling_size_MHz": 89.5, "highest_NQR_line_MHz": 44.7}}}, "structure": {"cell": {"a": 6.055}, "sites": [["Si", "4a", 0, 0, 0], ["As", "8c", 0.3853, 0.3853, 0.3853]], "relaxed_in": "r²SCAN", "starting_structure": "a calculated one from the Materials Project"}, "ground_state": {"method": "r²SCAN", "program": "dft", "energy_above_hull_meV_per_atom": 146, "magnetic_order": "none"}, "notes_on_the_results": {"notes": ["Among the atoms of As, Vzz lies along 4 different directions.", "By Löwdin's projections, As's p orbital along the axis of Vzz holds 1.01 electrons, and the two across it 1.20 each on average. These counts move charge from anions to cations, so they compare only between sites with like neighbours, and to about 0.03 electron. In our tests an imbalance of under 0.2 electron followed the gradient poorly.", "At Si, a coarser mesh of k-points may change the gradient by up to a quarter, or by 0.04 × 10²¹ V/m² where it is small.", "The remaining notes are on the crystal's structure and ground state.", "The crystal lies 146 meV per atom above another structure of this formula, one from the Materials Project in space group Pbam, whose strongest bonds, judged by their lengths, form layers."]}, "run_times": {"this_property": ["r²SCAN single point with electric field gradients, 2 runs (12 atoms): 9 s (432 k-points) and 13 s (864 k-points) on 4 vCPUs (AMD EPYC).", "r²SCAN single point (12 atoms, 432 k-points): 14 s on 4 vCPUs (AMD EPYC).", "Together these used 2.4 vCPU-minutes."]}}